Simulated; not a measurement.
{"formula": "Tb2TiO5", "space_group": "Pnma", "property": "Raman spectrum", "method": {"name": "harmonic modes at Γ, from force constants, Born charges and Raman tensors by perturbation theory in r²SCAN, with Placzek's formula for a powder's areas at 532 nm and 300 K, off resonance", "program": "Our DFT code, with our own scripts for the modes, their symmetries and their areas", "known_error": "In our tests on 40 insulators, half of 110 measured Raman lines were met within 1.4%, and nine in ten within 7%; the line of largest area was the one that is measured strongest in 8 of 10 crystals (whose spectra we took from memory), and no efficiency was set against a measured one."}, "notes": ["Strongest means of largest area. Widths aren't calculated, and a narrow line may stand taller.", "Only a few kinds of bond are examined in naming a mode's motion, so it may also stretch others.", "Our tests of these vibrations against measurement had no crystal with a partly filled 4f shell in the core.", "The remaining notes are on the crystal's structure and ground state.", "Tb is calculated as trivalent, with its 4f electrons held in the core, so their moment and levels are left out. Its PAW file is pslibrary's, regenerated with an added f projector that was set by agreement with VASP.", "Tb's filled 4f level can really lie above the anions' bands, and narrow the gap greatly.", "The gap in r²SCAN is usually too narrow, unless a real 4f level lies inside it."], "caution": "The crystal's structure or ground state is in some doubt; see the notes after the results.", "values": {"lines_allowed_by_symmetry": 48, "strongest_line_cm-1": 798, "strongest_line_percent_of_area": 18, "strongest_line_efficiency_1e-9_per_cm_per_sr": 180, "total_efficiency_1e-9_per_cm_per_sr": 960, "lines": [{"frequency_cm-1": 74, "symmetry": "Ag", "area_percent_of_strongest": 4, "kinetic_energy_and_motion": "Tb 65%, Ti 18%, O 17%"}, {"frequency_cm-1": 79, "symmetry": "Ag", "area_percent_of_strongest": 8, "kinetic_energy_and_motion": "Tb 81%"}, {"frequency_cm-1": 79, "symmetry": "B2g", "area_percent_of_strongest": "<1", "kinetic_energy_and_motion": "Tb 74%, O 19%"}, {"frequency_cm-1": 84, "symmetry": "B3g", "area_percent_of_strongest": "<1", "kinetic_energy_and_motion": "Tb 85%"}, {"frequency_cm-1": 88, "symmetry": "B1g", "area_percent_of_strongest": 6, "kinetic_energy_and_motion": "Tb 76%"}, {"frequency_cm-1": 107, "symmetry": "B1g", "area_percent_of_strongest": 3, "kinetic_energy_and_motion": "Tb 95%"}, {"frequency_cm-1": 109, "symmetry": "Ag", "area_percent_of_strongest": 18, "kinetic_energy_and_motion": "Tb 91%"}, {"frequency_cm-1": 113, "symmetry": "B3g", "area_percent_of_strongest": 4, "kinetic_energy_and_motion": "Tb 94%"}, {"frequency_cm-1": 128, "symmetry": "B2g", "area_percent_of_strongest": 11, "kinetic_energy_and_motion": "Tb 89%"}, {"frequency_cm-1": 144, "symmetry": "B2g", "area_percent_of_strongest": 6, "kinetic_energy_and_motion": "Tb 78%"}, {"frequency_cm-1": 160, "symmetry": "B2g", "area_percent_of_strongest": "<1", "kinetic_energy_and_motion": "Tb 88%"}, {"frequency_cm-1": 165, "symmetry": "B3g", "area_percent_of_strongest": "<1", "kinetic_energy_and_motion": "Ti 75%"}, {"frequency_cm-1": 171, "symmetry": "Ag", "area_percent_of_strongest": 19, "kinetic_energy_and_motion": "O 44%, Tb 44%"}, {"frequency_cm-1": 177, "symmetry": "B1g", "area_percent_of_strongest": 30, "kinetic_energy_and_motion": "Ti 68%, Tb 23%"}, {"frequency_cm-1": 193, "symmetry": "Ag", "area_percent_of_strongest": 6, "kinetic_energy_and_motion": "Tb 60%, O 28%"}, {"frequency_cm-1": 217, "symmetry": "B2g", "area_percent_of_strongest": 1, "kinetic_energy_and_motion": "Tb 44%, O 41%"}, {"frequency_cm-1": 238, "symmetry": "B2g", "area_percent_of_strongest": "<1", "kinetic_energy_and_motion": "O 67%, Ti 24%"}, {"frequency_cm-1": 240, "symmetry": "Ag", "area_percent_of_strongest": 38, "kinetic_energy_and_motion": "O 55%, Tb 23%, Ti 21%"}, {"frequency_cm-1": 250, "symmetry": "Ag", "area_percent_of_strongest": 31, "kinetic_energy_and_motion": "O 66%, Ti 18%, Tb 16%"}, {"frequency_cm-1": 267, "symmetry": "B2g", "area_percent_of_strongest": 1, "kinetic_energy_and_motion": "O 64%, Ti 35%"}, {"frequency_cm-1": 269, "symmetry": "Ag", "area_percent_of_strongest": 15, "kinetic_energy_and_motion": "O 81%"}, {"frequency_cm-1": 289, "symmetry": "B2g", "area_percent_of_strongest": 2, "kinetic_energy_and_motion": "O 74%, Ti 22%"}, {"frequency_cm-1": 297, "symmetry": "B3g", "area_percent_of_strongest": "<1", "kinetic_energy_and_motion": "O 92%"}, {"frequency_cm-1": 304, "symmetry": "B1g", "area_percent_of_strongest": "<1", "kinetic_energy_and_motion": "O 98%"}, {"frequency_cm-1": 318, "symmetry": "B3g", "area_percent_of_strongest": 11, "kinetic_energy_and_motion": "O 93%"}, {"frequency_cm-1": 334, "symmetry": "B1g", "area_percent_of_strongest": 59, "kinetic_energy_and_motion": "O 92%"}, {"frequency_cm-1": 364, "symmetry": "B3g", "area_percent_of_strongest": "<1", "kinetic_energy_and_motion": "O 91%"}, {"frequency_cm-1": 377, "symmetry": "B1g", "area_percent_of_strongest": 4, "kinetic_energy_and_motion": "O 93%"}, {"frequency_cm-1": 384, "symmetry": "Ag", "area_percent_of_strongest": 15, "kinetic_energy_and_motion": "O 98%"}, {"frequency_cm-1": 388, "symmetry": "B2g", "area_percent_of_strongest": 10, "kinetic_energy_and_motion": "O 99%"}, {"frequency_cm-1": 392, "symmetry": "B2g", "area_percent_of_strongest": 3, "kinetic_energy_and_motion": "O 85%"}, {"frequency_cm-1": 398, "symmetry": "Ag", "area_percent_of_strongest": 30, "kinetic_energy_and_motion": "O 97%"}, {"frequency_cm-1": 435, "symmetry": "B1g", "area_percent_of_strongest": "<1", "kinetic_energy_and_motion": "O 98%"}, {"frequency_cm-1": 453, "symmetry": "B2g", "area_percent_of_strongest": "<1", "kinetic_energy_and_motion": "O 86%"}, {"frequency_cm-1": 460, "symmetry": "Ag", "area_percent_of_strongest": 3, "kinetic_energy_and_motion": "O 71%, Ti 29%"}, {"frequency_cm-1": 472, "symmetry": "Ag", "area_percent_of_strongest": 2, "kinetic_energy_and_motion": "O 91%"}, {"frequency_cm-1": 472, "symmetry": "B3g", "area_percent_of_strongest": 3, "kinetic_energy_and_motion": "O 99%"}, {"frequency_cm-1": 484, "symmetry": "B2g", "area_percent_of_strongest": "<1", "kinetic_energy_and_motion": "O 96%"}, {"frequency_cm-1": 512, "symmetry": "Ag", "area_percent_of_strongest": 7, "kinetic_energy_and_motion": "O 86%"}, {"frequency_cm-1": 517, "symmetry": "B2g", "area_percent_of_strongest": 16, "kinetic_energy_and_motion": "O 96%"}, {"frequency_cm-1": 567, "symmetry": "Ag", "area_percent_of_strongest": "<1", "kinetic_energy_and_motion": "O 82%, Ti 17%; stretches Ti–O"}, {"frequency_cm-1": 601, "symmetry": "B3g", "area_percent_of_strongest": 1, "kinetic_energy_and_motion": "O 97%; stretches Ti–O"}, {"frequency_cm-1": 607, "symmetry": "B1g", "area_percent_of_strongest": 51, "kinetic_energy_and_motion": "O 97%; stretches Ti–O"}, {"frequency_cm-1": 667, "symmetry": "B2g", "area_percent_of_strongest": 3, "kinetic_energy_and_motion": "O 85%; stretches Ti–O"}, {"frequency_cm-1": 671, "symmetry": "Ag", "area_percent_of_strongest": 15, "kinetic_energy_and_motion": "O 82%, Ti 18%; stretches Ti–O"}, {"frequency_cm-1": 711, "symmetry": "B2g", "area_percent_of_strongest": 7, "kinetic_energy_and_motion": "O 79%, Ti 20%; stretches Ti–O"}, {"frequency_cm-1": 798, "symmetry": "Ag", "area_percent_of_strongest": 100, "kinetic_energy_and_motion": "O 83%, Ti 17%; stretches Ti–O"}, {"frequency_cm-1": 837, "symmetry": "B2g", "area_percent_of_strongest": 2, "kinetic_energy_and_motion": "O 77%, Ti 23%; stretches Ti–O"}], "optical_modes_by_where_symmetry_allows_them": {"Raman": "16Ag + 8B1g + 16B2g + 8B3g", "infrared": "15B1u + 7B2u + 15B3u", "neither Raman nor infrared": "8Au"}, "mean_electronic_permittivity": 4.17}, "structure": {"cell": {"a": 10.381, "b": 3.704, "c": 11.275}, "sites": [["Tb", "4c", 0.1145, 0.25, 0.2233], ["Tb", "4c", 0.1367, 0.25, 0.5558], ["Ti", "4c", 0.1745, 0.25, 0.8802], ["O", "4c", 0.008, 0.25, 0.8455], ["O", "4c", 0.2238, 0.25, 0.0419], ["O", "4c", 0.257, 0.25, 0.7298], ["O", "4c", 0.2643, 0.25, 0.3829], ["O", "4c", 0.4933, 0.25, 0.1049]], "relaxed_in": "r²SCAN", "starting_structure": "a calculated one from the Materials Project"}, "ground_state": {"method": "r²SCAN", "program": "our DFT code", "energy_above_hull_meV_per_atom": 0, "magnetic_order_without_4f_moments": "none"}, "notes_on_the_results": {"notes": ["In the vibration at 798 cm⁻¹, with the largest move of an atom taken as 0.1 Å, the first-order changes of length include −0.01 to +0.13 Å for Ti–O (1.77 to 1.96 Å long, and changing most at 1.77) and −0.06 to 0.00 Å for Tb–O (2.28 to 2.38 Å long, and changing most at 2.38).", "For the three strongest lines, the sites with at least 15% of the kinetic energy are: O1 (69%) and Ti (17%) in the Ag line at 798 cm⁻¹; O1 (58%) and O5 (31%) in the B1g line at 334 cm⁻¹; O4 (67%) and O3 (20%) in the B1g line at 607 cm⁻¹. An element's sites are numbered in the structure's order.", "A separate calculation of its harmonic spectrum, by frozen waves, found no imaginary mode at its own wavevectors.", "The remaining notes are on the crystal's structure and ground state.", "Learned potentials relaxed some other structures of this formula and put them higher, and DFT didn't calculate them, so one may still be lower."]}, "run_times": {"this_property": ["Our DFT code, r²SCAN DFPT Γ-point phonons, permittivity and Born charges with their ground state (32 atoms, 24 k-points): 29 min on 16 vCPUs (Intel Xeon).", "Our DFT code, r²SCAN DFPT Raman tensors and χ⁽²⁾ with their ground state (32 atoms, 6 k-points, 72-point k-mesh for the field's response in a reduced basis): 61 min on 16 vCPUs (Intel Xeon).", "Together these used 24 vCPU-hours."]}}